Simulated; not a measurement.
{"step": "Ru(C6H6)* + O* → Ru(cyclo[CCHCHCHCHCH])* + OH*", "abbreviations": {"C6H6": "benzene, C6H6"}, "face": "Ru(0001)", "about": "Part of a network of reactions for the thermal atomic layer deposition of Ru on itself. The slab was cut from the crystal at rev-vdW-DF2's lattice (a = 2.711, c = 4.276 Å), and is 6.4 Å thick, with its lowest 50% of atoms held. In rev-vdW-DF2's tests of this slab with Cl, CO and an adatom, a finer k-mesh than the energies' moved an energy of adsorption by up to 0.01 eV (0.5%), a wider cell (where the site was the same) by 0.01 eV (0.6%), and more held layers by 0.07 eV (3.3%), where the percentages are of those energies' mean size.", "method": "Plane-wave PAW DFT in our DFT code. rev-vdW-DF2 made the structures and vibrations, from starts that learned potentials proposed, and r²SCAN+rVV10, optB88-vdW and RPBE are single points on those structures. optB88-vdW is close kin to rev-vdW-DF2, so their agreement shows little, and RPBE has no dispersion, so it binds large fragments too weakly. A star marks what is adsorbed. Each fragment is alone in its cell on a clean face, where a film that grows is crowded and rough. Energies are electronic, with no zero-point energy unless they say so. The slab is Ru64, with its lowest 32 atoms held, in a cell of 1.02 nm² by 25 Å, with a dipole correction. Its k-mesh is 2×2 shifted for structures and 3×3 shifted for energies, which are extrapolated from a Gaussian smearing of 0.2 eV. Each energy had a search for lower electronic states. rev-vdW-DF2's also tested for a magnet, and the other methods have spin only where it found one. Wavenumbers are with the slab held still, so by the reduced mass the stretch of a bond to one of its atoms is too low, by up to about half where that atom is much the lighter. Reactants and products are each at their lowest found, and apart, from runs that aren't among those timed here. Atoms count as bonded within 1.22 times the sum of their covalent radii plus 0.1 Å, and hollows of different stacking aren't told apart.", "search": "The learned potential PET-MAD began 18 scans and 40 guesses with the bonds half made, and refined the lowest, which it also tried at 24 other places. Another learned potential climbed from 32 copies of the lowest tops. DFT tried 2 of the lowest paths, and a lower one may exist. Moves between sites and conformers are taken to be faster than the step. One calculator jumped between all these structures, which is the likely cause of any warning on its trajectory's energy.", "known_errors": ["Against 15 barriers of small molecules on Ru, Rh, Ir and NiAl, derived from measurements (three are those of functionals that match molecular beams, one of them RPBE), the mean absolute error was 0.41 eV (46% of the mean size) in rev-vdW-DF2, 0.50 (55%) in r²SCAN+rVV10, 0.35 (39%) in optB88-vdW and 0.16 (18%) in RPBE. On average rev-vdW-DF2 put the 7 from the gas 0.56 eV (77%) too low, the 5 splittings on the surface 0.29 eV (31%) too low and the 3 recombinations 0.28 eV (22%) too high. In rev-vdW-DF2, 29 differences between them of over 0.2 eV (0.87 on average) were 58% off, and 86% had the right sign. So rev-vdW-DF2 missed our pass mark (0.2 eV and 25%, with differences under 50% off and 85% right in sign). RPBE met it. Trends between faces are barely tested. No measured case had a halogen, a precursor or a large ligand, or was on Mo or a silicide.", "In all 26 whole reactions that were checked against tabulated enthalpies (of metal halides, carbonyls and RuO₄), all four methods put the way from the gaseous precursor to the film too far uphill, by a mean 1.6 to 1.9 eV a molecule (47% to 57% of the mean size). Their spread doesn't show this error, and how it's shared among the steps is unknown.", "A random 162 steps were searched again on PET-MAD alone, about three times as hard and from another seed. In rev-vdW-DF2 its top was over 0.1 eV lower (about 14% of a typical barrier) in 24, and that much higher in 11. Only 10 of the lower ones were converged saddles that lead to the products, and those were at most 0.5 eV lower.", "As a test of the program alone, VASP made r²SCAN+rVV10 single points on the same structures for 1099 steps of smaller fragments without spin. Its barriers differed from our DFT code's by a mean 0.004 eV (0.6% of their mean size), and by at most 0.03."], "outcome": "The top is a saddle that was converged on DFT's forces, with a negative curvature along its mode. DFT relaxations from its two sides gave the structures before and after it. Those could stop at 0.05 eV/Å, so either may be a shelf and no true minimum.", "top_above_the_reactants_eV": {"rev-vdW-DF2": 1.83, "r²SCAN+rVV10": 1.92, "optB88-vdW": 1.93, "RPBE": 2.03, "range": "0.20 eV, 10% of their mean size (0.10 eV without RPBE)"}, "reaction_energy_eV": {"rev-vdW-DF2": 0.51, "r²SCAN+rVV10": 0.47, "optB88-vdW": 0.7, "RPBE": 1.26, "range": "0.79 eV, 107% of their mean size (0.23 eV without RPBE)", "signs": "agree"}, "rates": {"about": "By transition-state theory, at kT/h over the highest in free energy of the top and the two sides, with no tunnelling, diffusion or count of equivalent paths. Where two fragments meet, a constant is per site, and is to be multiplied by both coverages. The adsorbate's atoms vibrate harmonically on a rigid slab, with imaginary modes and those under 50 cm⁻¹ raised to that, which understates the entropy of what is loosely bound.", "°C": [200, 300, 400], "forward": {"rev-vdW-DF2_zero_point_change_to_the_top_eV": -0.19, "rev-vdW-DF2_prefactor_over_the_top_at_300_°C_per_s": "1.6e+12", "log10_rate_constant_per_s": {"rev-vdW-DF2": [-5.4, -2.2, 0.0], "r²SCAN+rVV10": [-6.2, -3.0, -0.7], "optB88-vdW": [-6.4, -3.1, -0.7], "RPBE": [-7.4, -3.9, -1.5], "range": [2.0, 1.7, 1.5], "range_without_RPBE": [1.0, 0.9, 0.7]}}, "backward": {"rev-vdW-DF2_zero_point_change_to_the_top_eV": -0.1, "rev-vdW-DF2_prefactor_over_the_top_at_300_°C_per_s": "1.8e+13", "log10_rate_constant_per_s": {"rev-vdW-DF2": [0.1, 2.4, 4.0], "r²SCAN+rVV10": [-1.2, 1.4, 3.1], "optB88-vdW": [1.1, 3.3, 4.8], "RPBE": [6.0, 7.3, 8.2], "range": [7.2, 5.9, 5.1], "range_without_RPBE": [2.3, 1.9, 1.7]}}}, "in_rev-vdW-DF2": {"apart": {"Ru(C6H6)*": "Ru to 3 Ru", "O*": "O to 3 Ru", "Ru(cyclo[CCHCHCHCHCH])*": "Ru to 3 Ru; C to 1 Ru (×6)", "OH*": "O to 3 Ru"}, "along_the_path": {"before": {"eV_against_the_top_on_the_structures_mesh": -1.73, "parting_C10–H11_Å": 1.09, "forming_H11–O14_Å": 3.16, "bonded": "Ru to 3 Ru; O to 3 Ru"}, "top": {"eV_against_the_top_on_the_structures_mesh": 0.0, "parting_C10–H11_Å": 1.47, "forming_H11–O14_Å": 1.16, "bonded": "Ru to 3 Ru; C to 1 Ru; O to 2 Ru"}, "after": {"eV_against_the_top_on_the_structures_mesh": -0.34, "parting_C10–H11_Å": 3.12, "forming_H11–O14_Å": 0.97, "bonded": "Ru to 3 Ru; C to 1 Ru; O to 3 Ru"}}, "at_the_top": {"bonds_to_the_slab_Å": {"Ru1–Ru(s)": [2.44, 2.45, 2.66], "C10–Ru(s)": [2.43], "O14–Ru(s)": [2.08, 2.08]}, "own_bonds_Å": {"Ru1–C2": 2.3, "Ru1–C4": 2.29, "C2–C4": 1.42, "Ru1–C6": 2.3, "C4–C6": 1.42, "Ru1–C8": 2.25, "C6–C8": 1.42, "Ru1–C10": 2.16, "C8–C10": 1.45, "Ru1–C12": 2.25, "C2–C12": 1.42, "C10–C12": 1.45, "H11–O14": 1.16}, "bader_charge_e": -0.62, "bader_charges_e": {"Ru1": 0.29, "C2": -0.07, "C4": -0.09, "C6": -0.07, "C8": -0.07, "C10": -0.32, "C12": -0.07, "O14": -0.97}, "work_function_eV": {"clean": 5.3, "with_it": 4.25}, "d_band_centre_of_the_bonded_atoms_when_clean_eV": -1.46, "largest_move_of_a_slab_atom_Å": 0.15, "wavenumbers_cm-1": "1105i 61 81 82 129 132 158 268 272 283 301 343 393 451 499 588 596 633 768 842 877 908 925 951 966 984 1011 1122 1124 1150 1172 1262 1316 1372 1390 1449 1455 3009 3009 3094 3101 3111", "structure_Å": "Ru1 0.00 0.00 1.91; C2 -0.93 0.88 3.81; H3 -1.00 1.93 4.10; C4 0.21 0.12 4.18; H5 1.01 0.58 4.75; C6 0.29 -1.25 3.81; H7 1.16 -1.84 4.10; C8 -0.71 -1.83 2.99; H9 -0.62 -2.87 2.68; C10 -1.81 -1.04 2.48; H11 -3.02 -1.74 2.04; C12 -1.94 0.31 3.00; H13 -2.79 0.92 2.68; O14 -3.95 -2.28 1.58; Ru(s) -0.25 1.56 0.04; Ru(s) 1.22 -0.99 0.03; Ru(s) -1.66 -0.95 0.06; Ru(s) -2.98 -3.27 0.03; Ru(s) -4.32 -0.94 0.03"}}, "doubts": ["Some of these results are doubtful; see the notes after them."], "notes_on_the_results": {"doubts": ["Ru(cyclo[CCHCHCHCHCH])* has a ring that lies on the slab, and holds its Ru by only one carbon, so it's well on the way to splitting."]}, "run_times": ["a search for a fragment's poses with the learned potential PET-MAD (77 atoms): 221 s on 16 vCPUs (AMD EPYC).", "a search for a step's saddles with the learned potential PET-MAD (78 atoms): 1,498 s on 16 vCPUs (AMD EPYC).", "rev-vdW-DF2 search for a saddle and its ends in our DFT code, with the learned potential PET-MAD choosing the steps (78 atoms): 582 s on 16 vCPUs (AMD EPYC).", "rev-vdW-DF2 relaxation of a slab in our DFT code (64 atoms): 29 s on 16 vCPUs (AMD EPYC).", "rev-vdW-DF2 single point on a slab in our DFT code, with a search for lower electronic states, 3 runs (64 to 78 atoms): 18 to 319 s each on 16 vCPUs (AMD EPYC).", "r²SCAN+rVV10 single point on a slab in our DFT code, with a search for lower electronic states, 2 runs (64 to 78 atoms): 115 to 155 s each on 16 vCPUs (AMD EPYC).", "optB88-vdW single point on a slab in our DFT code, with a search for lower electronic states, 2 runs (64 to 78 atoms): 35 to 47 s each on 16 vCPUs (AMD EPYC).", "RPBE single point on a slab in our DFT code, with a search for lower electronic states, 2 runs (64 to 78 atoms): 31 to 39 s each on 16 vCPUs (AMD EPYC).", "searches for saddles and their ends with a learned potential, and not DFT (78 atoms): 46 s on one shared H100.", "rev-vdW-DF2 force constants of an adsorbate by finite differences in our DFT code, 3 runs (78 atoms): 309 to 462 s each on 16 vCPUs (AMD EPYC)."]}